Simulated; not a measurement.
{"formula": "Sr2RuSbO6", "space_group": "P2_1/c", "property": "magnetic ordering temperature, exchange couplings and magnons", "method": {"name": "r²SCAN fit to collinear orders' energies, with a classical Monte Carlo", "program": "The DFT code and UppASD 6.0.2", "known_error": "On insulators in our tests, it came within a quarter of the measured ordering temperature for 8 of 17, and was mostly too high."}, "notes": ["The couplings are from the energies of collinear orders, with the relaxed crystal held. 17 runs were made, in cells of up to 40 atoms. The k-meshes have 36 to 72 points.", "The magnons are from linear spin-wave theory without anisotropy.", "The Curie–Weiss temperature is much rougher than an ordering temperature, and can have the wrong sign where couplings compete.", "A coupling's neighbours are the number of such pairs that an atom of its first site has, on average.", "With the same couplings, quantum spins S would have mean-field and Curie–Weiss temperatures (S + 1)/S times as large as these classical ones.", "The values leave out spin–orbit coupling.", "The remaining notes are on the crystal's structure and ground state.", "The magnetic orders were compared without spin–orbit coupling, which is strong on Ru, and can change which is lowest.", "r²SCAN can choose the wrong magnetic order, or give one to a crystal that really has none."], "caution": "Some of these results are doubtful; see the notes after them.", "structure": {"cell": {"a": 5.634, "b": 5.679, "c": 9.719, "beta": 125.18}, "sites": [["Sr", "4e", 0.244, 0.0293, 0.7501], ["Ru", "2a", 0, 0, 0], ["Sb", "2d", 0.5, 0, 0.5], ["O", "4e", 0.1874, 0.205, 0.4664], ["O", "4e", 0.2582, 0.7176, 0.4672], ["O", "4e", 0.3186, 0.015, 0.253]], "relaxed_in": "r²SCAN", "starting_structure": "a calculated one from the Alexandria database"}, "values": {"neel_temperature_K": 12, "mean_field_temperature_K": 16, "curie_weiss_temperature_K": -15, "model_keeps_the_order": true, "magnon_bandwidth_meV": 11, "fastest_magnon_speed_km_per_s": 6.0, "slowest_magnon_speed_km_per_s": 3.1, "mean_spins_with_what_they_induce_μB": {"Ru": 1.0}, "chief_couplings": [{"pair": "Ru–Ru", "distance_Å": 5.64, "neighbours": 4, "spins": "opposed", "J_meV": -0.84}, {"pair": "Ru–Ru", "distance_Å": 5.64, "neighbours": 4, "spins": "parallel", "J_meV": 0.16}, {"pair": "Ru–Ru", "distance_Å": 5.64, "neighbours": 2, "spins": "opposed", "J_meV": 0.15}, {"pair": "Ru–Ru", "distance_Å": 5.68, "neighbours": 2, "spins": "parallel", "J_meV": -0.29}, {"pair": "Ru–Ru", "distance_Å": 7.94, "neighbours": 2, "spins": "opposed", "J_meV": -0.14}, {"pair": "Ru–Ru", "distance_Å": 8.0, "neighbours": 2, "spins": "opposed", "J_meV": -0.34}]}, "ground_state": {"method": "r²SCAN", "program": "dft", "energy_above_hull_meV_per_atom": 73, "magnetic_order": "antiferromagnetic"}, "notes_on_the_results": {"notes": ["They are fitted to E = −Σ J e·e over pairs of unit vectors, so a positive J favours parallel spins. There are 6 couplings, out to 8.0 Å, which take in those of longer bonds. The fit has no separate term for one bond within that reach, at 8.00 Å, so its coupling is either missing or taken in by others. The fit misses the energies by 0.14 meV per spin, where those energies span 4.1 meV per spin. So large a misfit could hide weak couplings that matter, so the results are rough.", "All of one atom's couplings add up to: Ru +4.09 meV. In such a sum each counts as positive where it favours this order. In the model, parallel spins lie 4.0 meV per spin above this order, with the structure held.", "In the model this order is stable against every small turn, so no spiral, canting or other order lies lower.", "The remaining notes are on the crystal's structure and ground state.", "Without a U, the gap in r²SCAN of a compound with moments on an open d shell can be several times too narrow."]}, "run_times": {"this_property": ["r²SCAN single point, 17 runs (spin-polarised): from 12 s (20 atoms, 72 k-points) to 32 s (40 atoms, 40 k-points) on 16 vCPUs, summing to 6.6 min.", "UppASD, classical Heisenberg Monte Carlo temperature scan with the model's ground state and spin waves (4 spins and 32 couplings per cell, supercells of some thousands of spins): 23 s on 16 vCPUs (AMD EPYC).", "Together these used 1.9 vCPU-hours."]}}